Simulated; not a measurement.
{"property": "charge levels of a point defect", "host": "hexagonal La₂O₃", "formula": "La2O3", "space_group": "P-3m1", "defect": "Al on a site of La", "symbol": "Al_La", "method": "The defects' values and the gaps are calculated by DFT, and not measured. The main ones are the hybrid HSE06's, with PBE0's and r²SCAN's beside them where those were obtained. The program is the DFT code, a plane-wave PAW code, at 420 eV, with one mean-value k-point in each supercell. In every functional the cell is held at r²SCAN's lattice, and the host's sites and the distances between them are r²SCAN's. At each charge r²SCAN relaxed many starts in the small cell (sites, bonds made or broken, spins and random moves), and the best of those in the main cell. HSE06 then relaxed the best few at the charges that might be stable, with further starts where a carrier might settle on one atom. PBE0, whose gap is wider, relaxed HSE06's lowest states again. Charged cells have Kumagai and Oba's correction (Phys. Rev. B 89, 195205), by our own code, with the static permittivity. Band edges are the perfect crystal's in the same functional, a hybrid's from a coarse mesh plus r²SCAN's change to a fine one, and they aren't shifted to the measured gap. As a check of the size, r²SCAN's lowest structures were relaxed again in the large cell. There is no spin–orbit coupling, dispersion term or vibrational energy. Each run's spin is collinear and fixed. Open shells with no net spin were tried only on dangling bonds in a covalent crystal, or where some moments had turned over by themselves. Holes on separate anions were mostly tried only with parallel spins, so their net spin is undecided.", "known_error": "Against 60 measured levels of pairs, most of them in Si and none a deep one in an oxide, this method's HSE06 missed by 0.09 eV on average and by at most 0.42, so close levels or spins may be in the wrong order, and 14 of the 60 came out metastable or at or beyond a band's edge. Against 18 measured binding energies HSE06 missed by 0.21 eV on average and by at most 0.74, nearly always binding too strongly. Other functionals' values weren't checked against measurements. Levels in wide-gap oxides and nitrides are probably less sure, since they move with the share of exact exchange. The large cell moved about 95% of r²SCAN's levels and bindings by 0.09 eV or less, though it tends to move a layered host's further. Searching 61 defects again, with three times the random moves, found a lower state in HSE06 for 5 of them, by 0.2 to 0.5 eV, and at 7 of 183 stable charges.", "definitions": "Each charge has the lowest sites, shape and spin that were found for it, so a level may join states on unlike sites. Levels are thermodynamic. Stable charges, structures and unlabelled values are HSE06's. A level at or just beyond an edge is of a localised state, and may lie inside the real gap, above all where HSE06's is too narrow. Another functional's values are for the same charges, from its own valence band, and may lie outside its own gap. They're left out where no such state was obtained in it, or its lowest isn't counted. A state isn't counted if a carrier has over 30% of its weight spread on the far half of the atoms, so shallow, hydrogen-like levels are missing, and such a donor or acceptor shows as charged across the gap. Nor is one in which the host breaks down at an extreme charge, by joining its anions with more holes than the parts bring or by further atoms leaving their sites, though most that have a milder charge's shape do count, as do most pairs with v_O at +2. Such states weren't searched in full. A state's energy is its cell's less the perfect cell's, with its electrons exchanged at the valence band's top and no reservoir for its atoms. Its nearest atoms are in Å from its middle. An atom's moment is the spin in its share of the cell, which can be a neighbour's dangling bond's. A small v is a vacancy.", "notes_with_values_in_HSE06_unless_they_name_another_method": ["Some of these results are doubtful; see the notes after them."], "band_gap_eV": {"HSE06": 5.31, "PBE0": 6.05, "r2SCAN": 4.23}, "stable_charges_in_HSE06": [1, 0, -1], "charge_transition_levels": [{"transition": "(+1/0)", "above_valence_band_eV": {"HSE06": 0.71, "PBE0": 1.1, "r2SCAN": 0.08, "r2SCAN_in_the_large_cell": 0.07}, "below_conduction_band_in_HSE06_eV": 4.59}, {"transition": "(0/-1)", "above_valence_band_eV": {"HSE06": 4.83, "PBE0": 5.23, "r2SCAN": 4.05, "r2SCAN_in_the_large_cell": 4.05}, "below_conduction_band_in_HSE06_eV": 0.47}], "states": [{"method": "HSE06", "charge": 1, "stable_for_fermi_levels_eV": [0.0, 0.71], "net_spin_μB": 1, "structure": "One Al lies 0.83 Å from a 7-fold site of La, with 4 O at 1.79 to 1.81 Å. Its largest moments, in μB, are 0.88 on O.", "energy_eV": {"HSE06": 5717.82}, "of_which_Kumagai_Oba_correction_eV": -0.137, "nearest_atoms": ["Al 0.00 0.00 0.00", "O -1.52 0.92 0.27", "O 1.52 0.92 0.27", "O 0.00 -1.78 0.22", "O 0.00 0.00 -1.81", "La 1.99 1.13 -2.39", "La -1.99 1.14 -2.39", "La 0.00 -2.29 -2.39", "O 0.00 2.37 2.42", "O 2.30 -1.30 2.46", "O -2.30 -1.31 2.46"]}, {"method": "HSE06", "charge": 0, "stable_for_fermi_levels_eV": [0.71, 4.83], "net_spin_μB": 0, "structure": "One Al lies 0.89 Å from a 7-fold site of La, with 4 O at 1.79 to 1.81 Å.", "energy_eV": {"HSE06": 5718.531}, "of_which_Kumagai_Oba_correction_eV": 0, "nearest_atoms": ["Al 0.00 0.00 0.00", "O -1.54 0.89 0.23", "O 0.00 -1.78 0.23", "O 1.54 0.89 0.23", "O 0.00 0.00 -1.81", "La -2.00 1.14 -2.34", "La 2.00 1.14 -2.33", "La 0.00 -2.30 -2.35", "O 0.00 2.65 2.46", "O -2.28 -1.32 2.48", "O 2.28 -1.32 2.48"]}, {"method": "HSE06", "charge": -1, "stable_for_fermi_levels_eV": [4.83, 5.31], "net_spin_μB": 1, "structure": "One Al lies 0.90 Å from a 7-fold site of La, with 4 O at 1.79 to 1.81 Å. Its largest moments, in μB, are 0.11 on La.", "energy_eV": {"HSE06": 5723.365}, "of_which_Kumagai_Oba_correction_eV": 0.236, "nearest_atoms": ["Al 0.00 0.00 0.00", "O 1.53 0.88 0.26", "O 0.01 -1.78 0.23", "O -1.53 0.90 0.23", "O 0.04 0.03 -1.81", "La -1.97 1.16 -2.33", "La 0.03 -2.28 -2.35", "La 2.09 1.20 -2.25", "O -2.26 -1.29 2.49", "O 0.03 2.65 2.47", "O 2.28 -1.31 2.50"]}], "search": {"charges_tried": [-8, -7, -6, -5, -4, -3, -2, -1, 0, 1], "r2SCAN_relaxations_in_the_small_cell": 535, "r2SCAN_relaxations_in_the_main_cell": 37, "HSE06_relaxations": 20}, "host_crystal": {"lattice": "relaxed in r²SCAN", "primitive_cell_Å": ["3.9357 0.0000 0.0000", "-1.9679 3.4085 0.0000", "0.0000 0.0000 6.1240"], "atoms_Å": ["La 0.0000 2.2723 1.5072", "La 1.9679 1.1362 4.6168", "O 0.0000 0.0000 0.0000", "O 0.0000 2.2723 3.9570", "O 1.9679 1.1362 2.1670"], "static_permittivity_in_r2SCAN_xx_yy_zz": [25.8, 25.8, 26.6], "supercells": {"small": {"atoms": 70, "nearest_image_Å": 10.4}, "main": {"atoms": 120, "nearest_image_Å": 13.6, "matrix": [[2, 4, 0], [2, -2, 0], [-1, -2, -2]], "k_point": [0.397, -0.188, -0.208]}, "large": {"atoms": 240, "nearest_image_Å": 17}}}, "notes_on_the_results": {"notes_with_values_in_HSE06_unless_they_name_another_method": ["As the cell gives it, Al_La would also take the charge -2, -3 and -4 within 0.5 eV of the conduction band. That isn't counted, as those electrons may be the host's own, and so may those of any level as near to that band.", "Al_La(-3) has a state in which atoms of the host have left their sites to take the further electrons, which isn't counted. It would lie under the more positive charges for a Fermi level above 5.23 eV.", "In HSE06 the host traps a hole by itself, 0.28 eV from the band's edge, so a further one that a defect holds no more than 0.05 eV deeper isn't counted."]}, "run_times": ["search of many r²SCAN relaxations, four at a time, in the small cell, 10 runs (70 atoms): 1,123 to 4,411 s each on 16 vCPUs (AMD EPYC).", "r²SCAN relaxation, in the main cell, 38 runs: 55 to 444 s each on 8 vCPUs (AMD EPYC).", "HSE06 band edges, in the primitive cell (5 atoms): 10 s on 32 vCPUs (AMD EPYC).", "r²SCAN band edges, in the primitive cell, 2 runs (5 atoms): 4 to 11 s each on 32 vCPUs (AMD EPYC).", "HSE06 relaxation, in the main cell, 21 runs: 6 to 32 s each on one H100.", "r²SCAN relaxation, in the large cell, 9 runs: 5 to 19 s each on one H100.", "PBE0 relaxation, in the main cell, 9 runs: 6 to 14 s each on one H100.", "PBE0 band edges, in the primitive cell (5 atoms): 8 s on 32 vCPUs (AMD EPYC)."]}